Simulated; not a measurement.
{"formula": "Ag9Au2Sn", "space_group": "P4/mmm", "property": "electric field gradients and quadrupole couplings", "method": {"name": "r²SCAN", "program": "dft", "known_error": "These runs use's own PAW data, which differ from the ground state's."}, "notes": ["The gradients are for atoms at rest. Vzz is the tensor's principal value of largest size. A coupling is the size of eQVzz/h, for the isotope's tabulated quadrupole moment Q (Stone, IAEA, INDC(NDS)-0833, 2021). A site's number counts its element's sites in the structure's order.", "Spin–orbit coupling is left out, which can move the gradients at and beside Au and Sn. In our tests it moved some heavy elements' by next to nothing, and Bi's in Bi₂Se₃ by over half."], "caution": "Some of these results are doubtful; see the notes after them.", "structure": {"cell": {"a": 4.17, "c": 12.297}, "sites": [["Ag", "1a", 0, 0, 0], ["Ag", "2e", 0, 0.5, 0.5], ["Ag", "2g", 0, 0, 0.3367], ["Ag", "4i", 0, 0.5, 0.1731], ["Au", "2h", 0.5, 0.5, 0.3376], ["Sn", "1c", 0.5, 0.5, 0]], "relaxed_in": "r²SCAN", "starting_structure": "a calculated one from the Alexandria database"}, "values": {"sites": {"Ag1": {"Vzz_1e21_V_per_m2": null}, "Ag2": {"Vzz_1e21_V_per_m2": 2.12, "asymmetry": 0.23}, "Ag3": {"Vzz_1e21_V_per_m2": 1.99, "asymmetry": 0.0}, "Ag4": {"Vzz_1e21_V_per_m2": null}, "Au": {"Vzz_1e21_V_per_m2": 1.54, "asymmetry": 0.0, "Vzz_axis": "along c", "isotope": "197Au", "quadrupole_coupling_size_MHz": 20.3, "highest_NQR_line_MHz": 10.2}, "Sn": {"Vzz_1e21_V_per_m2": null}}}, "ground_state": {"method": "r²SCAN", "program": "dft", "energy_above_hull_meV_per_atom": 24, "magnetic_order": "none"}, "notes_on_the_results": {"notes": ["In 10²¹ V/m², Vzz comes out as −1.66 (asymmetry 0.00) at Ag1, +0.28 (asymmetry 0.05) at Ag4 and +1.05 (asymmetry 0.00) at Sn. That isn't given as a value, since it changes much with the k-points.", "At Au, a coarser mesh of k-points changes the gradient by 14%.", "By Löwdin's projections in the DFT code, Au's d orbitals hold 9.81 electrons, and dxy + dx²−y² − (dxz + dyz)/2 − dz² is 0.00, with z along the axis of Vzz. These counts move charge from anions to cations, so they compare only between sites with like neighbours, and to about 0.03 electron. A positive imbalance makes Vzz more positive, but uneven p orbitals, which aren't counted, often outweigh it.", "The gradient at Au is less sure than the known error says. Those of linear gold(I) were 11 to 38% too small, and those of square-planar gold(III) up to 1.9 mm/s off, most of all where the measured one is near zero.", "At Ag2 and Ag3, a coarser mesh of k-points may change the gradient by up to a quarter, or by 0.04 × 10²¹ V/m² where it is small."]}, "run_times": {"this_property": ["r²SCAN single point with electric field gradients (12 atoms, 864 k-points): 56 s on 4 vCPUs (Intel Xeon).", "r²SCAN single point with electric field gradients on a coarser k-mesh as a check (12 atoms, 392 k-points): 57 s on 4 vCPUs (Intel Xeon).", "r²SCAN single point (12 atoms, 392 k-points): 34 s on 4 vCPUs (AMD EPYC).", "Together these used 9.8 vCPU-minutes."]}}